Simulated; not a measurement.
{"formula": "Ga2Se3", "space_group": "P6_122", "property": "electric field gradients and quadrupole couplings", "method": {"name": "r²SCAN+rVV10", "program": "dft", "known_error": "In our tests on 74 crystals, 83 quadrupole couplings of various elements lay typically 10% from the measured ones, and within 25% four times in five, though small ones can be far off."}, "notes": ["The gradients are for atoms at rest. Vzz is the tensor's principal value of largest size. A coupling is the size of eQVzz/h, for the isotope's tabulated quadrupole moment Q (Stone, IAEA, INDC(NDS)-0833, 2021). A site's number counts its element's sites in the structure's order.", "The remaining notes are on the crystal's structure and ground state.", "The gap in r²SCAN+rVV10 is typically 20 to 30% too narrow, by our tests."], "caution": "The crystal's structure or ground state is in some doubt; see the notes after the results.", "structure": {"cell": {"a": 6.699, "c": 19.153}, "sites": [["Ga", "12c", 0.0078, 0.3139, 0.0279], ["Se", "6a", 0.6453, 0, 0], ["Se", "12c", 0.0449, 0.3512, 0.1572]], "relaxed_in": "r²SCAN+rVV10", "starting_structure": "a guess, made by putting other elements into another crystal's structure, and relaxing or resizing it with learned potentials"}, "values": {"sites": {"Ga": {"Vzz_1e21_V_per_m2": -5.17, "asymmetry": 0.5, "Vzz_axis": "towards a neighbouring Se", "isotope": "69Ga", "quadrupole_coupling_size_MHz": 21.4, "highest_NQR_line_MHz": 11.1}, "Se1": {"Vzz_1e21_V_per_m2": -33.7, "asymmetry": 0.43}, "Se2": {"Vzz_1e21_V_per_m2": -15.3, "asymmetry": 0.71}}}, "ground_state": {"method": "r²SCAN+rVV10", "program": "dft", "energy_above_hull_meV_per_atom": 34, "magnetic_order": "none"}, "notes_on_the_results": {"notes": ["By Löwdin's projections, Ga's p orbital along the axis of Vzz holds 0.60 electrons, and the two across it 0.55 each on average. These counts move charge from anions to cations, so they compare only between sites with like neighbours, and to about 0.03 electron. In our tests an imbalance of under 0.2 electron followed the gradient poorly.", "The remaining notes are on the crystal's structure and ground state.", "The crystal lies 34 meV per atom above another structure of this formula, a measured one (COD 2020137) in space group Cc."]}, "run_times": {"this_property": ["r²SCAN+rVV10 single point with electric field gradients (30 atoms, 72 k-points): 41 s on 16 vCPUs (Intel Xeon).", "r²SCAN+rVV10 single point (30 atoms, 72 k-points): 56 s on 16 vCPUs (Intel Xeon).", "Together these used 26 vCPU-minutes."]}}